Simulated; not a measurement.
{"step": "CCHCH2CCCH2CH2CO* → CCHCHCCCH2CH2CO* + H*", "face": "Ru(0001)", "about": "Part of a network of reactions for the thermal atomic layer deposition of Ru on itself. The slab was cut from the crystal at rev-vdW-DF2's lattice (a = 2.711, c = 4.276 Å), and is 6.4 Å thick, with its lowest 50% of atoms held. In rev-vdW-DF2's tests of this slab with Cl, CO and an adatom, a finer k-mesh than the energies' moved an energy of adsorption by up to 0.01 eV (0.5%), a wider cell (where the site was the same) by 0.01 eV (0.6%), and more held layers by 0.07 eV (3.3%), where the percentages are of those energies' mean size.", "method": "Plane-wave PAW DFT in our DFT code. rev-vdW-DF2 made the structures and vibrations, from starts that learned potentials proposed, and r²SCAN+rVV10, optB88-vdW and RPBE are single points on those structures. optB88-vdW is close kin to rev-vdW-DF2, so their agreement shows little, and RPBE has no dispersion, so it binds large fragments too weakly. A star marks what is adsorbed. Each fragment is alone in its cell on a clean face, where a film that grows is crowded and rough. Energies are electronic, with no zero-point energy unless they say so. The slab is Ru64, with its lowest 32 atoms held, in a cell of 1.02 nm² by 22.5 Å, with a dipole correction. Its k-mesh is 2×2 shifted for structures and 3×3 shifted for energies, which are extrapolated from a Gaussian smearing of 0.2 eV. Each energy had a search for lower electronic states. rev-vdW-DF2's also tested for a magnet, and the other methods have spin only where it found one. Wavenumbers are with the slab held still, so by the reduced mass the stretch of a bond to one of its atoms is too low, by up to about half where that atom is much the lighter. Reactants and products are each at their lowest found, and apart, from runs that aren't among those timed here. Atoms count as bonded within 1.22 times the sum of their covalent radii plus 0.1 Å, and hollows of different stacking aren't told apart.", "search": "The learned potential PET-MAD began 18 scans and 40 guesses with the bonds half made, and refined the lowest, which it also tried at 24 other places. Another learned potential climbed from 32 copies of the lowest tops. DFT tried 2 of the lowest paths, and a lower one may exist. Moves between sites and conformers are taken to be faster than the step. One calculator jumped between all these structures, which is the likely cause of any warning on its trajectory's energy.", "known_errors": ["Against 15 barriers of small molecules on Ru, Rh, Ir and NiAl, derived from measurements (three are those of functionals that match molecular beams, one of them RPBE), the mean absolute error was 0.41 eV (46% of the mean size) in rev-vdW-DF2, 0.50 (55%) in r²SCAN+rVV10, 0.35 (39%) in optB88-vdW and 0.16 (18%) in RPBE. On average rev-vdW-DF2 put the 7 from the gas 0.56 eV (77%) too low, the 5 splittings on the surface 0.29 eV (31%) too low and the 3 recombinations 0.28 eV (22%) too high. In rev-vdW-DF2, 29 differences between them of over 0.2 eV (0.87 on average) were 58% off, and 86% had the right sign. So rev-vdW-DF2 missed our pass mark (0.2 eV and 25%, with differences under 50% off and 85% right in sign). RPBE met it. Trends between faces are barely tested. No measured case had a halogen, a precursor or a large ligand, or was on Mo or a silicide.", "A random 162 steps were searched again on PET-MAD alone, about three times as hard and from another seed. In rev-vdW-DF2 its top was over 0.1 eV lower (about 14% of a typical barrier) in 24, and that much higher in 11. Only 10 of the lower ones were converged saddles that lead to the products, and those were at most 0.5 eV lower.", "As a test of the program alone, VASP made r²SCAN+rVV10 single points on the same structures for 1099 steps of smaller fragments without spin. Its barriers differed from our DFT code's by a mean 0.004 eV (0.6% of their mean size), and by at most 0.03."], "outcome": "The top is a saddle that was converged on DFT's forces, with a negative curvature along its mode. DFT relaxations from its two sides gave the structures before and after it. Those could stop at 0.05 eV/Å, so either may be a shelf and no true minimum.", "top_above_the_reactants_eV": {"rev-vdW-DF2": 0.56, "r²SCAN+rVV10": 0.51, "optB88-vdW": 0.75, "RPBE": 0.69, "range": "0.24 eV, 38% of their mean size (0.24 eV without RPBE)"}, "reaction_energy_eV": {"rev-vdW-DF2": -0.21, "r²SCAN+rVV10": -0.31, "optB88-vdW": -0.03, "RPBE": -0.09, "range": "0.28 eV, 175% of their mean size (0.28 eV without RPBE)", "signs": "too near zero to tell"}, "rates": {"about": "By transition-state theory, at kT/h over the highest in free energy of the top and the two sides, with no tunnelling, diffusion or count of equivalent paths. Where two fragments meet, a constant is per site, and is to be multiplied by both coverages. The adsorbate's atoms vibrate harmonically on a rigid slab, with imaginary modes and those under 50 cm⁻¹ raised to that, which understates the entropy of what is loosely bound.", "°C": [200, 300, 400], "forward": {"rev-vdW-DF2_zero_point_change_to_the_top_eV": -0.19, "rev-vdW-DF2_prefactor_over_the_top_at_300_°C_per_s": "1.1e+13", "log10_rate_constant_per_s": {"rev-vdW-DF2": [8.9, 9.7, 10.3], "r²SCAN+rVV10": [9.5, 10.2, 10.7], "optB88-vdW": [6.9, 8.1, 8.9], "RPBE": [7.6, 8.6, 9.3], "range": [2.6, 2.1, 1.8], "range_without_RPBE": [2.6, 2.1, 1.8]}}, "backward": {"rev-vdW-DF2_zero_point_change_to_the_top_eV": -0.01, "rev-vdW-DF2_prefactor_over_the_top_at_300_°C_per_s": "9.0e+12", "log10_rate_constant_per_s": {"rev-vdW-DF2": [4.7, 6.2, 7.2], "r²SCAN+rVV10": [4.3, 5.8, 6.9], "optB88-vdW": [4.6, 6.1, 7.1], "RPBE": [4.7, 6.1, 7.2], "range": [0.4, 0.4, 0.3], "range_without_RPBE": [0.4, 0.4, 0.3]}}}, "in_rev-vdW-DF2": {"apart": {"CCHCH2CCCH2CH2CO*": "C to 3 Ru; C to 1 Ru (×2); C to 2 Ru (×2); O to 1 Ru", "CCHCHCCCH2CH2CO*": "C to 3 Ru (×3); C to 1 Ru (×3); O to 1 Ru", "H*": "H to 3 Ru"}, "along_the_path": {"before": {"eV_against_the_top_on_the_structures_mesh": -0.31, "parting_C4–H6_Å": 1.11, "bonded": "C to 3 Ru (×3); C to 1 Ru (×2); O to 1 Ru"}, "top": {"eV_against_the_top_on_the_structures_mesh": 0.0, "parting_C4–H6_Å": 1.54, "bonded": "C to 3 Ru (×3); C to 1 Ru (×3); H to 1 Ru; O to 1 Ru"}, "after": {"eV_against_the_top_on_the_structures_mesh": -0.65, "parting_C4–H6_Å": 2.59, "bonded": "C to 3 Ru (×3); C to 1 Ru (×3); H to 3 Ru; O to 1 Ru"}}, "at_the_top": {"bonds_to_the_slab_Å": {"C1–Ru(s)": [2.0, 2.03, 2.06], "C2–Ru(s)": [2.29], "C4–Ru(s)": [2.29], "H6–Ru(s)": [1.69], "C7–Ru(s)": [2.07, 2.14, 2.16], "C8–Ru(s)": [2.16, 2.19, 2.29], "C15–Ru(s)": [2.01], "O16–Ru(s)": [2.13]}, "own_bonds_Å": {"C1–C2": 1.43, "C2–C4": 1.49, "C4–C7": 1.48, "C7–C8": 1.44, "C8–C9": 1.52, "C9–C12": 1.53, "C12–C15": 1.51, "C15–O16": 1.27}, "bader_charge_e": -1.53, "bader_charges_e": {"C1": -0.49, "C2": -0.09, "C4": -0.05, "C7": -0.38, "C8": -0.3, "C9": 0.06, "C12": 0.03, "C15": 0.6, "O16": -1.08}, "work_function_eV": {"clean": 5.3, "with_it": 4.22}, "d_band_centre_of_the_bonded_atoms_when_clean_eV": -1.46, "largest_move_of_a_slab_atom_Å": 0.23, "wavenumbers_cm-1": "903i 73 104 144 174 239 264 299 350 361 368 389 404 475 516 525 556 570 594 650 702 754 777 832 926 938 968 1026 1028 1054 1111 1133 1181 1199 1232 1247 1284 1303 1395 1402 1408 1759 2919 2929 2955 2986 2995 3044", "structure_Å": "C1 0.00 0.00 1.30; C2 -0.57 -0.99 2.16; H3 -1.32 -0.76 2.93; C4 0.15 -2.29 2.22; H5 0.13 -2.86 3.16; H6 -0.74 -3.40 1.63; C7 1.41 -2.26 1.44; C8 2.65 -1.56 1.67; C9 3.03 -1.25 3.10; H10 2.15 -0.88 3.65; H11 3.32 -2.21 3.57; C12 4.20 -0.27 3.18; H13 4.81 -0.39 4.09; H14 3.82 0.77 3.15; C15 5.05 -0.45 1.94; O16 6.31 -0.48 2.06; Ru(s) -1.37 -0.84 0.02; Ru(s) 1.43 -0.72 0.05; Ru(s) 0.00 1.61 0.11; Ru(s) -0.02 -3.18 0.12; Ru(s) 2.77 -3.19 0.07; Ru(s) 4.09 -0.84 0.23; Ru(s) 6.80 -0.79 0.01"}}, "run_times": ["a search for a fragment's poses with the learned potential PET-MAD (80 atoms): 482 s on 16 vCPUs (AMD EPYC).", "a search for a step's saddles with the learned potential PET-MAD (80 atoms): 1,335 s on 16 vCPUs (AMD EPYC).", "rev-vdW-DF2 search for a saddle and its ends in our DFT code, with the learned potential PET-MAD choosing the steps (80 atoms): 736 s on 16 vCPUs (Intel Xeon).", "rev-vdW-DF2 relaxation of a slab in our DFT code (64 atoms): 29 s on 16 vCPUs (AMD EPYC).", "rev-vdW-DF2 single point on a slab in our DFT code, with a search for lower electronic states, 3 runs (64 to 80 atoms): 16 to 310 s each on 16 vCPUs (AMD EPYC).", "r²SCAN+rVV10 single point on a slab in our DFT code, with a search for lower electronic states, 2 runs (64 to 80 atoms): 130 to 796 s each on 16 vCPUs (AMD EPYC, Intel Xeon).", "optB88-vdW single point on a slab in our DFT code, with a search for lower electronic states, 2 runs (64 to 80 atoms): 32 to 70 s each on 16 vCPUs (AMD EPYC, Intel Xeon).", "RPBE single point on a slab in our DFT code, with a search for lower electronic states, 2 runs (64 to 80 atoms): 24 to 36 s each on 16 vCPUs (AMD EPYC).", "searches for saddles and their ends with a learned potential, and not DFT (80 atoms): 16 s on one shared H100.", "rev-vdW-DF2 force constants of an adsorbate by finite differences in our DFT code, 3 runs (80 atoms): 552 to 1,146 s each on 16 vCPUs (AMD EPYC, Intel Xeon)."]}